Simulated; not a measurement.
{"formula": "Am3TaO6", "space_group": "P2_1/c", "property": "relaxed structure and formation energy", "method": {"name": "r²SCAN", "program": "dft", "known_error": "On compounds of Pa to Cm in our tests, with or without rVV10, it missed over 50 measured formation enthalpies by 0.07 to 0.08 eV per atom and 147 volumes by 2.2% on average."}, "notes": ["DFT took every step of the relaxation. No distortion of lower symmetry was looked for, except any that an order of spins or orbitals brings, so the crystal may be unstable against one.", "The values with spin–orbit coupling rest on a further run, with no atom moved and the spins started along c. All the others leave it out. With Pa to Cm we haven't tested the coupling's effect on the formation energy against measurement, and it can differ much between functionals and between programs.", "The hull is built from a list of measured and predicted phases of these elements, in the same method. Most of those were relaxed by a learned potential and then loosely by DFT, which in a few left the potential's cell as it was.", "In our tests the cohesive energies of 22 transition metals missed by 0.4 eV per atom on average, and a compound carries its elements' errors in proportion.", "In our tests the cohesive energies of Th to Cm missed by up to 1 eV per atom.", "The density takes Am's mass number as 243.", "A label such as Am1 counts that element's sites, in the structure's order.", "The formation energy is relative to distorted double hcp Am (antiferromagnetic in r²SCAN, unlike the real metal), bcc Ta and O₂ molecules.", "Our list of phases has no other structure of this formula, so none was compared.", "Nearly all the compounds of Am from which the hull is built are copies of like elements' compounds, so a missing competing phase is likelier than usual.", "A partly filled 5f shell has several states in r²SCAN, and a calculation can end in one that is up to 0.1 eV per atom above the lowest, with another gap and another ranking of the magnetic orders. In our tests against measurement, r²SCAN bound trivalent americium too weakly, by about 0.8 eV for each Am atom, and tetravalent by 0.4. So it can make americium divalent where it really isn't.", "The moments on americium are the spins alone, without the orbital moment. In trivalent americium, the usual kind, the orbital moment cancels the spin, so americium may really have no moment.", "Americium has no stable isotope, so this crystal is radioactive.", "With spin–orbit coupling a gap in r²SCAN is usually too narrow, so it needn't be nearer the real one than the gap without.", "r²SCAN can choose the wrong magnetic order, or give one to a crystal that really has none."], "caution": "Some of these results are doubtful; see the notes after them.", "values": {"formation_energy_eV_per_atom": -3.147, "energy_above_hull_meV_per_atom": 0, "cohesive_energy_eV_per_atom": 6.33, "band_gap_eV": 0.19, "gap_is_direct": false, "least_direct_gap_eV": 0.22, "density_g_per_cm3": 11.46, "volume_Å3_per_atom": 14.58, "magnetic_order": "ferromagnetic", "kind_of_order_is_decided_in_this_method": false, "net_moment_μB_per_formula_unit": 20.0, "formation_energy_with_spin_orbit_eV_per_atom": -3.143, "band_gap_with_spin_orbit_eV": 0.0, "dimensions_of_bonding": 3, "is_polar": false, "nearest_neighbours_Å": {"Ta–O": 2.0, "Am–O": 2.37}, "neighbours": {"Am1": "6 O (2 at 2.37 and 4 at 2.41 Å) [AmO₆ octahedron, angles 86 to 94°]", "Am2": "8 O (6 at 2.42 to 2.70 and 2 at 3.04 to 3.06 Å) [1 more O at 3.54 Å]", "Ta": "6 O (2 at 2.00 and 4 at 2.01 Å) [TaO₆ octahedron]", "O1": "1 Ta at 2.01 Å and 3 Am (1 at 2.41, 1 at 2.42 and 1 at 2.55 Å)", "O2": "1 Ta at 2.00 Å and 4 Am (3 at 2.37 to 2.70 and 1 at 3.04 Å)", "O3": "1 Ta at 2.01 Å and 4 Am (3 at 2.41 to 2.68 and 1 at 3.06 Å)"}, "shortest_distances_of_other_pairs_Å": {"Am–Am": 3.38, "Am–Ta": 3.4}, "lowest_mixture_of_other_formulas": [{"formula": "Am3TaO7", "space_group": "Cmcm", "share_of_atoms": 0.825, "formation_energy_eV_per_atom": -3.294, "structure_is_by_analogy": true}, {"formula": "AmO", "space_group": "P6_3mc", "share_of_atoms": 0.15, "formation_energy_eV_per_atom": -2.827, "structure_is_by_analogy": true}, {"formula": "Ta", "space_group": "P-42_1m", "share_of_atoms": 0.025, "formation_energy_eV_per_atom": -0.01, "lies_below_the_elements_reference": true, "structure_is_from": "the Materials Project"}], "energy_above_that_mixture_meV_per_atom": -5}, "structure": {"cell": {"a": 5.822, "b": 6.005, "c": 10.139, "beta": 124.65}, "sites": [["Am", "2a", 0, 0, 0], ["Am", "4e", 0.2682, 0.0555, 0.7479], ["Ta", "2d", 0.5, 0, 0.5], ["O", "4e", 0.1575, 0.043, 0.2762], ["O", "4e", 0.2853, 0.6823, 0.0598], ["O", "4e", 0.3971, 0.2241, 0.0684]], "relaxed_in": "r²SCAN", "before_relaxation": {"source": "a guess, made by putting other elements into another crystal's structure, with its cell estimated from like compounds, by learned potentials and a fit to DFT's volumes", "space_group": "P2_1/c", "cell": {"a": 5.727, "b": 5.995, "c": 10.052, "beta": 124.72}, "sites": [["Am", "2a", 0, 0, 0], ["Am", "4e", 0.2618, 0.0539, 0.7453], ["Ta", "2d", 0.5, 0, 0.5], ["O", "4e", 0.1587, 0.0535, 0.2746], ["O", "4e", 0.2718, 0.679, 0.0529], ["O", "4e", 0.3989, 0.2259, 0.0715]]}}, "notes_on_the_results": {"notes": ["Through its 6 O, Am1 shares faces with 2 Am, edges with 4 Am, and corners with 2 Am (Am–O–Am 110°) and 6 Ta. Through its 8 O, Am2 shares faces with 1 Am and 1 Ta, edges with 6 Am and 2 Ta, and corners with 7 Am and 1 Ta. Through its 6 O, Ta shares faces with 2 Am, edges with 4 Am, and corners with 8 Am.", "The relaxed crystal is itself among the listed phases, one built by analogy with a form of Eu₃NbO₆.", "The magnetic order is undecided, since the lowest states are too close to rank with confidence.", "The gap depends on the order: in r²SCAN and on the same k-points, another state, with opposed spins and no net moment, has a gap that is 0.09 eV wider.", "The band gap is indirect, from Γ to the zone-boundary point k = (0, 0.5, 0.5). Both edges of the gap belong to the majority spin. The least direct gap within one spin lies at a point near k = (0.17, 0.38, 0.14). r²SCAN puts the filled 5f levels of americium too high and the empty ones too low, so the real gap may be much wider than r²SCAN's, as it was by 1.5 to 2 eV in our tests of three dioxides. Here k is in the reciprocal axes of the conventional cell.", "With spin–orbit coupling it has no gap, as the valence and conduction bands, of both spins together, overlap by at least 0.02 eV."]}, "run_times": {"relaxation_and_ground_state": ["r²SCAN single point (20 atoms, 36 k-points, spin-polarised): 1.9 min on 4 vCPUs (Intel Xeon).", "r²SCAN single point, 26 runs (spin-polarised): from 25 s (20 atoms, 64 k-points, light settings) to 3.0 min (20 atoms, 72 k-points, light settings) on 16 vCPUs, summing to 30 min.", "r²SCAN relaxation, 2 runs (72 k-points, spin-polarised): 3.6 min (20 atoms, 7 steps) and 7.1 min (40 atoms, 6 steps) on 16 vCPUs.", "r²SCAN single point with band energies, 4 runs (20 atoms, spin-polarised): from 26 s (36 k-points, bands at 20 k-points) to 3.0 min (144 k-points, bands at 150 k-points) on 16 vCPUs (Intel Xeon), summing to 6.8 min.", "r²SCAN+SOC single point with band energies (20 atoms, 36 k-points, bands at 20 k-points): 3.6 min on 16 vCPUs (Intel Xeon).", "Together these used 14 vCPU-hours."]}}